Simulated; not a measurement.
{"formula": "SrSnF4", "space_group": "P4/mmm", "property": "Mössbauer parameters", "of": {"nucleus": "119Sn"}, "method": {"name": "r²SCAN", "program": "dft", "known_error": "In our tests its isomer shifts missed 27 measured ones by 0.12 mm/s on average, and its splittings were typically a quarter off, and too large for tin(II)."}, "notes": ["The parameters are for atoms at rest. Velocities are for the γ ray of 23.87 keV. The splitting has the sign of eQVzz, for the excited level's tabulated quadrupole moment Q of −132 mb (Stone, IAEA, INDC(NDS)-0833, 2021).", "The isomer shift is against CaSnO₃ or SnO₂, from the density at the nucleus by a straight line that is fitted to the measured shifts of 27 sites. How well it ranks similar crystals hasn't been tested.", "Spin–orbit coupling is left out, which can move the gradients at and beside Sn. In our tests it moved some heavy elements' by next to nothing, and Bi's in Bi₂Se₃ by over half.", "The remaining notes are on the crystal's structure and ground state.", "The gap of a halide in r²SCAN is typically 25 to 35% too narrow, by our tests."], "caution": "The crystal's structure or ground state is in some doubt; see the notes after the results.", "values": {"sites": {"Sn": {"isomer_shift_mm_per_s": 4.69, "quadrupole_splitting_mm_per_s": -0.04, "Vzz_1e21_V_per_m2": 0.45, "asymmetry": 0, "Vzz_axis": "along c"}}}, "structure": {"cell": {"a": 4.107, "c": 5.799}, "sites": [["Sr", "1a", 0, 0, 0], ["Sn", "1d", 0.5, 0.5, 0.5], ["F", "4i", 0, 0.5, 0.2484]], "relaxed_in": "r²SCAN", "starting_structure": "a calculated one from the Alexandria database"}, "ground_state": {"method": "r²SCAN", "program": "dft", "energy_above_hull_meV_per_atom": 80, "magnetic_order": "none"}, "notes_on_the_results": {"notes": ["By Löwdin's projections, Sn's valence shell holds 1.85 s and 0.89 p electrons, of which the p orbital along the axis of Vzz holds 0.28 electrons, and the two across it 0.30 each on average. These counts move charge from anions to cations, so they compare only between sites with like neighbours, and to about 0.03 electron. In our tests an imbalance of under 0.2 electron followed the gradient poorly. In a few test crystals an s electron was worth about +3.6 mm/s of shift, and a p electron −0.4.", "The remaining notes are on the crystal's structure and ground state.", "Another structure of this formula, one built by analogy with a form of BaSnF₄, in space group P4/nmm, lies 53 meV per atom below the crystal."]}, "run_times": {"this_property": ["r²SCAN single point with electric field gradients (6 atoms, 392 k-points): 5 s on 4 vCPUs (AMD EPYC).", "r²SCAN single point (6 atoms, 392 k-points): 6 s on 4 vCPUs (AMD EPYC).", "Together these used 44 vCPU-seconds."]}}